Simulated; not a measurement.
{"material": "amorphous B₄₅Si₃₂P₂₃ oxide", "nominal_atomic_percent": {"B": 15.57, "O": 65.4, "P": 7.96, "Si": 11.07}, "how_its_cells_were_made": "The learned potential PET-MAD-S 1.6 cooled 6 melts of about 100 atoms (starting temperature 3900 to 4500 K) at 110 to 120 K/ps, with its pressure corrected to DFT's, to 45% of their starting temperature, and then to 300 K in a few ps. VASP, in r²SCAN+rVV10 without spin, then relaxed each glass's atoms and volume at 0 K. Springs kept the hot anions from pairing. So fast a quench leaves more disorder than a real glass has, and the composition may really crystallise or unmix.", "cell": "Number 5 of 6. One cell's values scatter about the glass's.", "atoms_in_the_cell": {"B": 16, "O": 66, "P": 8, "Si": 11}, "structure": {"method": "A learned potential's quench, last relaxed in r²SCAN+rVV10 by our DFT code.", "cubic_cell_side_angstrom": 10.77, "positions_angstrom": {"B": [[9.03, 1.58, 5.41], [7.28, 2.74, 9.5], [2.85, 5.5, 10.31], [2.43, 7.33, 1.42], [10.18, 2.58, 1.99], [10.25, 0.52, 0.86], [7.97, 7.37, 5.08], [1.86, 8.21, 3.69], [10.73, 2.83, 4.28], [9.83, 10.06, 5.6], [9.79, 3.23, 9.28], [10.53, 5.49, 9.06], [0.58, 8.87, 7.3], [8.9, 9.22, 1.05], [7.62, 5.0, 5.17], [7.83, 8.23, 7.45]], "O": [[7.01, 3.46, 10.73], [5.56, 0.71, 4.56], [7.69, 2.66, 2.58], [9.39, 0.45, 6.1], [5.93, 10.19, 0.41], [2.75, 6.3, 0.63], [2.14, 2.07, 10.72], [8.66, 2.55, 9.15], [3.47, 2.4, 2.23], [0.83, 3.85, 4.11], [8.85, 7.56, 8.16], [5.58, 2.97, 3.72], [2.09, 8.56, 0.76], [10.0, 2.58, 5.37], [1.03, 7.44, 7.21], [9.69, 9.86, 4.19], [5.3, 9.17, 2.65], [2.59, 3.05, 5.78], [10.56, 2.01, 3.16], [3.91, 5.55, 9.46], [3.11, 10.76, 1.27], [0.72, 10.64, 0.91], [5.0, 4.38, 1.57], [7.25, 4.23, 6.2], [0.42, 7.8, 3.91], [3.53, 10.61, 5.56], [10.22, 1.9, 0.84], [10.35, 9.07, 6.31], [4.94, 8.0, 9.29], [6.45, 3.25, 8.45], [6.87, 1.23, 9.69], [1.87, 4.56, 10.11], [7.87, 8.26, 6.08], [6.16, 5.91, 8.08], [4.65, 4.23, 6.85], [6.9, 8.82, 8.19], [8.43, 4.5, 4.13], [4.7, 1.56, 0.0], [9.12, 10.61, 0.82], [3.39, 4.53, 3.78], [4.65, 1.69, 6.72], [10.04, 6.08, 5.83], [10.75, 9.08, 8.72], [6.77, 0.51, 2.47], [6.15, 6.05, 10.69], [7.82, 1.68, 4.84], [9.91, 8.63, 1.99], [1.8, 5.57, 5.82], [9.76, 4.58, 9.66], [2.89, 2.81, 8.35], [4.88, 10.52, 9.04], [9.69, 3.92, 2.02], [7.62, 9.01, 1.68], [1.71, 9.69, 7.13], [7.48, 5.11, 1.92], [0.27, 2.68, 9.03], [2.53, 8.3, 4.9], [2.42, 7.28, 2.76], [0.41, 5.2, 7.87], [7.17, 6.27, 5.09], [8.7, 7.59, 3.91], [4.09, 8.55, 7.08], [5.76, 10.28, 6.73], [1.74, 9.62, 3.02], [9.02, 8.48, 10.52], [10.59, 6.76, 9.65]], "P": [[9.9, 8.47, 3.51], [4.91, 0.42, 5.88], [5.64, 0.51, 10.13], [9.8, 8.04, 9.3], [0.53, 6.13, 6.59], [1.88, 9.87, 1.53], [8.28, 4.05, 2.68], [6.36, 9.87, 1.94]], "Si": [[2.91, 9.19, 6.17], [6.37, 4.69, 0.73], [3.67, 2.97, 6.96], [5.27, 9.14, 8.07], [4.38, 3.61, 2.86], [2.18, 4.3, 4.84], [6.17, 4.42, 7.43], [5.28, 6.45, 9.37], [3.32, 1.57, 0.88], [1.77, 3.05, 9.49], [6.66, 1.69, 3.68]]}}, "density": {"method": "The volume that VASP's r²SCAN+rVV10 gave after the learned potential's quench.", "known_error": "It was 4% from the measured density (root mean square) in 45 oxide glasses and dense films.", "g_per_cm3": 2.37}, "thermal_conductivity": {"method": "Calculated by the harmonic theory of Allen and Feldman, in r²SCAN+rVV10 without spin, by our plane-wave PAW DFT code. That relaxed the cell's atoms again at its volume, to 0.003 eV/Å, and found its force constants by perturbation theory, at 500 eV and Γ. They were interpolated to 4×4×4 wavevectors, with the long-ranged forces of the Born charges. A mode's diffusivity sums its couplings to the others by the heat flux, and we gave that sum's delta function a Gaussian's standard deviation of 1.8 meV, which is four spacings of the lower half of the modes. The modes have Bose–Einstein statistics, and the structure is frozen at every temperature. Anharmonicity, the long free paths of sound waves, any electrons' heat and a film's interfaces are left out.", "known_error": "It usually reads low, and it failed its check on films. For about 55 bulk oxide glasses at room temperature, it gave a median 0.8 of the measured value, and 0.65 to 1.1 for eight in ten. About a quarter of those were measured as diffusivities, which we multiplied by our own heat capacities. For 19 oxide and nitride films the median was 0.8 too, but that range was 0.5 to 1.6, and it predicted the changes between one laboratory's films no better than assuming none. In–Zn and In–Ga–Zn oxides read 0.45 to 0.75, and no oxide of Hf or Zr could be checked. Other temperatures are nearly unchecked, and the cold values can be much lower still, as Si₃N₄'s was at 100 K.", "at_300_k_w_per_m_k": 0.858, "along_x_y_and_z_at_300_k_w_per_m_k": [0.836, 0.745, 0.992], "by_temperature_w_per_m_k": {"100 K": 0.407, "150 K": 0.571, "200 K": 0.692, "250 K": 0.785, "300 K": 0.858, "400 K": 0.964, "500 K": 1.04, "600 K": 1.08}}, "dielectric_response": {"method": "Perturbation theory in r²SCAN+rVV10 by our DFT code, on a shifted 2×2×2 mesh, with the ions' part from the harmonic modes at Γ. One soft mode can dominate that part in a cell.", "known_error": "These weren't themselves checked against measurements. In 356 oxide cells both constants were a median 2% above those of a method in VASP, whose static constant erred by about 25% against measured oxides. That one was 1.6 to 1.8 times too high for five of nine films with much La or Zr, and only 0.4 to 0.6 of the four highest measured constants, those of Nb₂O₅, SrTa₂O₆, LaLuO₃ and a bismuth borate.", "electronic_dielectric_constant": 2.32, "static_dielectric_constant": 4.29, "mean_born_charges_e": {"B": 2.43, "O": -1.59, "P": 3.58, "Si": 3.4}}, "run_times": ["r²SCAN+rVV10 relaxation, perturbation theory with a field and Allen–Feldman sums in our DFT code (101 atoms): 388 s on 16 vCPUs (AMD EPYC)."]}